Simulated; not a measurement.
{"formula": "KZnCrCl6", "space_group": "P-31c", "property": "refractive index and optical absorption", "method": {"name": "r²SCAN+U+rVV10 by independent particles, moved to HSE06's gap, without excitons, local fields, phonons or spin–orbit coupling", "program": "dft", "known_error": "We have no test on magnets, and in our tests on 54 other crystals with direct gaps over 1.2 eV, it missed the refractive index measured below the gap by 3% on average."}, "notes": ["In a magnet one shift for all transitions is crude, and those within an ion's own shell, which colour many such crystals, are missing.", "The onsets share the error of HSE06's gap. In our tests on 44 magnetic insulators of 3d metals, HSE06 missed the measured gap, mostly an edge of absorption, by 0.7 eV on average, and was usually too wide.", "Coordinates of k are in the reciprocal axes of the conventional cell.", "The remaining notes are on the crystal's structure and ground state.", "In our tests on five chlorides and bromides, the gap in r²SCAN with a U was up to 1.5 eV too narrow.", "r²SCAN+U+rVV10 can choose the wrong magnetic order, or give one to a crystal that really has none."], "caution": "The crystal's structure or ground state is in some doubt; see the notes after the results.", "structure": {"cell": {"a": 6.223, "c": 13.672}, "sites": [["K", "2b", 0, 0, 0], ["Zn", "2c", "1/3", "2/3", 0.25], ["Cr", "2d", "2/3", "1/3", 0.25], ["Cl", "12i", 0.011, 0.3719, 0.6505]], "relaxed_in": "r²SCAN+U+rVV10 (U = 1 eV on Cr)", "starting_structure": "a calculated one from the Alexandria database"}, "values": {"refractive_index_at_long_wavelengths": 1.77, "electronic_permittivity": 3.13, "refractive_index_at_589_nm": 1.81, "refractive_index_at_589_nm_by_polarisation": {"across c": 1.82, "along c": 1.78}, "birefringence_at_long_wavelengths": 0.033, "birefringence_at_589_nm": 0.039, "abbe_number": 28, "onset_of_direct_absorption_at_1_per_μm_eV": 4.21, "onset_above_band_gap_eV": 0.0, "onset_of_direct_absorption_at_10_per_μm_eV": 4.33, "direct_absorption_at_589_nm_per_μm": 0, "efficiency_of_an_ideal_solar_cell_0.5_μm_thick_by_direct_absorption_percent": 0.0}, "ground_state": {"method": "r²SCAN+U+rVV10", "program": "dft", "energy_above_hull_meV_per_atom": 20, "magnetic_order": "ferromagnetic", "kind_of_order_is_decided_in_this_method": false}, "notes_on_the_results": {"notes": ["Every transition is moved up by 1.24 eV, which makes the least direct gap 4.21 eV, as in HSE06. That is also its band gap, to within 0.02 eV.", "The transition across r²SCAN+U+rVV10's least direct gap, at a point near k = (0.62, −0.29, 0.33), is weak: its Kane energy 2|p|²/m is 0.04 eV, as a mean over polarisations (0.00 across c and 0.11 along c). Several states lie at each end, and the Kane energy is summed over those at one end. The first transition at that point whose mean Kane energy is 1 eV or more lies 1.52 eV higher.", "The polarisations' onsets lie close together: their spread, from where one reaches 1 per μm to where all do, is 0.02 eV.", "Up to 11 eV, the mean ε₂, smoothed by 0.1 eV, has 7 peaks, of which the lowest in energy and the most prominent are 0.82 at 4.4 eV, 3.9 at 6.4 eV, 2.3 at 8.5 eV and 4.4 at 10.4 eV.", "The remaining notes are on the crystal's structure and ground state.", "The magnetic order is undecided, since the lowest states are too close to rank with confidence.", "The gap depends on the order: in r²SCAN+U+rVV10 and on the same k-points, another state, with opposed spins and no net moment, has a gap that is 0.06 eV wider."]}, "run_times": {"this_property": ["HSE06 single point with band energies (18 atoms, 32 k-points, bands at 2 k-points, spin-polarised): 2.1 min on 16 vCPUs (Intel Xeon).", "r²SCAN+U+rVV10 single point with independent-particle optics (18 atoms, 96 k-points, 174 bands, k·p interpolation between the k-points, spin-polarised): 25 s on 16 vCPUs (AMD EPYC).", "r²SCAN+U+rVV10 single point with independent-particle optics (18 atoms, 96 k-points, 1 k-point for the optics, 47 empty bands, spin-polarised): 60 s on 16 vCPUs (Intel Xeon).", "Together these used 57 vCPU-minutes."]}}